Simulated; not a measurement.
{"step": "SiF3CH3* → SiF2CH3* + F*", "face": "ZrSi₂(021)", "about": "Part of a network of reactions for the thermal atomic layer deposition of ZrSi2 on itself. The slab was cut from the crystal at rev-vdW-DF2's lattice (a = 3.698, b = 14.789, c = 3.674 Å), and is 8.9 Å thick, with its lowest 56% of atoms held and Si outermost. In rev-vdW-DF2 it had the lowest surface energy, by only 2.8%, of 36 endings of 9 low-index faces that aren't polar, each in its smallest cell, at chemical potentials midway between those of the film's equilibria with its two neighbouring solids. In rev-vdW-DF2's tests of this slab with Cl, CO and an adatom, a finer k-mesh than the energies' moved an energy of adsorption by up to 0.02 eV (1.3%), a wider cell (where the site was the same) by 0.03 eV (2.3%), and more held layers by 0.10 eV (7.1%), where the percentages are of those energies' mean size. By rev-vdW-DF2's static energies this ending would take up more Si even at the film's Si-poor limit, so a lone fragment here binds to a face that would probably be partly covered.", "method": "Plane-wave PAW DFT in our DFT code. rev-vdW-DF2 made the structures and vibrations, from starts that learned potentials proposed, and r²SCAN+rVV10, optB88-vdW and RPBE are single points on those structures. optB88-vdW is close kin to rev-vdW-DF2, so their agreement shows little, and RPBE has no dispersion, so it binds large fragments too weakly. A star marks what is adsorbed. Each fragment is alone in its cell on a clean face, where a film that grows is crowded and rough. Energies are electronic, with no zero-point energy unless they say so. The slab is Zr18Si36, with its lowest 30 atoms held, in a cell of 0.92 nm² by 27.5 Å, with a dipole correction. Its k-mesh is 2×2 shifted for structures and 3×3 for energies, which are extrapolated from a Gaussian smearing of 0.2 eV. Each energy had a search for lower electronic states. rev-vdW-DF2's also tested for a magnet, and the other methods have spin only where it found one. Wavenumbers are with the slab held still, so by the reduced mass the stretch of a bond to one of its atoms is too low, by up to about half where that atom is much the lighter. Reactants and products are each at their lowest found, and apart, from runs that aren't among those timed here. For a metal complex that any cycle doses, a whole silane, H2, O2, O3 and N2O, that is only among the forms in which it lands from the gas. Free molecules and solids were relaxed in rev-vdW-DF2 too, in cells and meshes of their own, and each method has one cutoff for them and the slab. Atoms count as bonded within 1.22 times the sum of their covalent radii plus 0.1 Å, and hollows of different stacking aren't told apart.", "search": "The learned potential PET-MAD began 18 scans and 40 guesses with the bonds half made, and refined the lowest, which it also tried at 24 other places. Another learned potential climbed from 32 copies of the lowest tops. DFT tried 3 of the lowest paths, and a lower one may exist. Moves between sites and conformers are taken to be faster than the step. One calculator jumped between all these structures, which is the likely cause of any warning on its trajectory's energy.", "known_errors": ["Against 15 barriers of small molecules on Ru, Rh, Ir and NiAl, derived from measurements (three are those of functionals that match molecular beams, one of them RPBE), the mean absolute error was 0.41 eV (46% of the mean size) in rev-vdW-DF2, 0.50 (55%) in r²SCAN+rVV10, 0.35 (39%) in optB88-vdW and 0.16 (18%) in RPBE. On average rev-vdW-DF2 put the 7 from the gas 0.56 eV (77%) too low, the 5 splittings on the surface 0.29 eV (31%) too low and the 3 recombinations 0.28 eV (22%) too high. In rev-vdW-DF2, 29 differences between them of over 0.2 eV (0.87 on average) were 58% off, and 86% had the right sign. So rev-vdW-DF2 missed our pass mark (0.2 eV and 25%, with differences under 50% off and 85% right in sign). RPBE met it. Trends between faces are barely tested. No measured case had a halogen, a precursor or a large ligand, or was on Mo or a silicide.", "A random 162 steps were searched again on PET-MAD alone, about three times as hard and from another seed. In rev-vdW-DF2 its top was over 0.1 eV lower (about 14% of a typical barrier) in 24, and that much higher in 11. Only 10 of the lower ones were converged saddles that lead to the products, and those were at most 0.5 eV lower.", "As a test of the program alone, VASP made r²SCAN+rVV10 single points on the same structures for 1099 steps of smaller fragments without spin. Its barriers differed from our DFT code's by a mean 0.004 eV (0.6% of their mean size), and by at most 0.03."], "outcome": "The top is a saddle that was converged on DFT's forces, with a negative curvature along its mode. DFT relaxations from its two sides gave the structures before and after it. Those could stop at 0.05 eV/Å, so either may be a shelf and no true minimum. It's the highest point of a path of several stages, not all of which DFT followed. ", "top_above_the_reactants_eV": {"rev-vdW-DF2": 0.44, "r²SCAN+rVV10": 0.45, "optB88-vdW": 0.45, "RPBE": 0.8, "range": "0.36 eV, 67% of their mean size (0.01 eV without RPBE)"}, "top_above_the_free_molecule_eV": {"rev-vdW-DF2": 0.16, "r²SCAN+rVV10": 0.13, "optB88-vdW": 0.08, "RPBE": 0.91, "range": "0.83 eV, 259% of their mean size (0.08 eV without RPBE)", "signs": "agree"}, "reaction_energy_eV": {"rev-vdW-DF2": -0.69, "r²SCAN+rVV10": -0.8, "optB88-vdW": -0.64, "RPBE": -0.27, "range": "0.53 eV, 88% of their mean size (0.16 eV without RPBE)", "signs": "agree"}, "rates": {"about": "By transition-state theory, at kT/h over the highest in free energy of the top and the two sides, with no tunnelling, diffusion or count of equivalent paths. Where two fragments meet, a constant is per site, and is to be multiplied by both coverages. The adsorbate's atoms vibrate harmonically on a rigid slab, with imaginary modes and those under 50 cm⁻¹ raised to that, which understates the entropy of what is loosely bound.", "°C": [200, 300, 400], "forward": {"rev-vdW-DF2_zero_point_change_to_the_top_eV": -0.03, "rev-vdW-DF2_prefactor_over_the_top_at_300_°C_per_s": "3.5e+11", "log10_rate_constant_per_s": {"rev-vdW-DF2": [7.2, 8.0, 8.5], "r²SCAN+rVV10": [7.1, 7.9, 8.4], "optB88-vdW": [7.1, 7.9, 8.4], "RPBE": [3.3, 4.8, 5.8], "range": [3.9, 3.2, 2.7], "range_without_RPBE": [0.1, 0.1, 0.1]}}, "backward": {"rev-vdW-DF2_zero_point_change_to_the_top_eV": 0.0, "rev-vdW-DF2_prefactor_over_the_top_at_300_°C_per_s": "5.6e+12", "log10_rate_constant_per_s": {"rev-vdW-DF2": [0.7, 2.8, 4.3], "r²SCAN+rVV10": [-0.5, 1.8, 3.4], "optB88-vdW": [1.1, 3.2, 4.6], "RPBE": [1.3, 3.3, 4.7], "range": [1.8, 1.5, 1.3], "range_without_RPBE": [1.6, 1.4, 1.2]}}, "from_the_gas": {"about": "Of an ideal gas that is trapped at every collision, and then either leaves or takes this step, on 15 sites a nm².", "collisions_per_site_and_s_at_10_Pa": [8100.0, 7300.0, 6800.0], "log10_chance_per_collision": {"rev-vdW-DF2": [-5.8, -5.3, -5.0], "r²SCAN+rVV10": [-5.5, -5.1, -4.8], "optB88-vdW": [-4.9, -4.6, -4.4], "RPBE": [-13.8, -11.9, -10.6], "range": [8.9, 7.3, 6.2], "range_without_RPBE": [0.9, 0.7, 0.6]}}}, "in_rev-vdW-DF2": {"apart": {"SiF3CH3*": "no bond to the slab", "SiF2CH3*": "Si to 1 Si and 1 Zr; F to 1 Zr", "F*": "F to 1 Si and 1 Zr"}, "along_the_path": {"before": {"eV_against_the_top_on_the_structures_mesh": -0.44, "parting_Si5–F8_Å": 1.61, "bonded": "no bond to the slab"}, "top": {"eV_against_the_top_on_the_structures_mesh": 0.0, "parting_Si5–F8_Å": 1.76, "bonded": "Si to 1 Si; F to 1 Zr"}, "after": {"eV_against_the_top_on_the_structures_mesh": -0.34, "parting_Si5–F8_Å": 2.6, "bonded": "Si to 1 Si; F to 1 Zr"}}, "at_the_top": {"bonds_to_the_slab_Å": {"Si5–Si(s)": [2.62], "F8–Zr(s)": [2.27]}, "own_bonds_Å": {"C1–H2": 1.1, "C1–H3": 1.1, "C1–H4": 1.1, "C1–Si5": 1.86, "Si5–F6": 1.62, "Si5–F7": 1.66, "Si5–F8": 1.76}, "bader_charge_e": -0.37, "bader_charges_e": {"C1": -0.73, "H2": 0.04, "H3": 0.02, "H4": 0.02, "Si5": 2.87, "F6": -0.85, "F7": -0.88, "F8": -0.87}, "work_function_eV": {"clean": 4.95, "with_it": 5.32}, "d_band_centre_of_the_bonded_atoms_when_clean_eV": 1.3, "largest_move_of_a_slab_atom_Å": 0.15, "wavenumbers_cm-1": "80i 39 56 60 89 117 142 200 226 292 354 408 477 666 726 777 806 823 1240 1397 1401 2944 3026 3028", "structure_Å": "C1 0.00 0.00 2.76; H2 -0.15 0.07 3.85; H3 0.05 1.02 2.35; H4 0.96 -0.50 2.57; Si5 -1.39 -0.96 1.98; F6 -2.49 -1.25 3.14; F7 -0.99 -2.56 1.81; F8 -2.50 0.21 1.30; Si(s) -0.55 -1.03 -0.50; Zr(s) -2.88 0.49 -0.93"}}, "notes": ["SiF3CH3* is taken as it lands from the gas, with no full bond from its Si to the slab. A form with one may be much lower, and may be the one in which it lands on another face.", "In RPBE the reactant lies above the free molecule at this structure, so that method's rates here mean little."], "run_times": ["a search for a fragment's poses with the learned potential PET-MAD (62 atoms): 371 s on 16 vCPUs (AMD EPYC).", "a search for a step's saddles with the learned potential PET-MAD (62 atoms): 1,514 s on 16 vCPUs (Intel Xeon).", "rev-vdW-DF2 search for a saddle and its ends in our DFT code, with the learned potential PET-MAD choosing the steps, 2 runs (62 atoms): 266 to 828 s each on 16 vCPUs (AMD EPYC, Intel Xeon).", "rev-vdW-DF2 relaxation of a slab in our DFT code (54 atoms): 18 s on 16 vCPUs (AMD EPYC).", "rev-vdW-DF2 single point on a slab in our DFT code, with a search for lower electronic states, 3 runs (54 to 62 atoms): 10 to 330 s each on 16 vCPUs (AMD EPYC, Intel Xeon).", "r²SCAN+rVV10 single point on a slab in our DFT code, with a search for lower electronic states, 2 runs (54 to 62 atoms): 84 to 227 s each on 16 vCPUs (Intel Xeon).", "optB88-vdW single point on a slab in our DFT code, with a search for lower electronic states, 2 runs (54 to 62 atoms): 48 to 75 s each on 16 vCPUs (Intel Xeon).", "RPBE single point on a slab in our DFT code, with a search for lower electronic states, 2 runs (54 to 62 atoms): 21 to 42 s each on 16 vCPUs (AMD EPYC, Intel Xeon).", "searches for saddles and their ends with a learned potential, and not DFT (62 atoms): 30 s on one shared H100.", "rev-vdW-DF2 force constants of an adsorbate by finite differences in our DFT code, 2 runs (62 atoms): 260 to 399 s each on 16 vCPUs (AMD EPYC)."]}